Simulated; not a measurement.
{"formula": "MgZn3S4", "space_group": "I-42m", "property": "point defect", "of": {"defect": "Li on Zn's site", "site": ["Zn", "4d", 0, 0.5, 0.25]}, "method": {"name": "HSE06 supercell at one k-point, with the atoms held where r²SCAN left them after a search in PBEsol, and corrected for its size", "program": "VASP 6.6.1, with our DFT code for the band gap and the permittivities, and pydefect 0.10.1 for the correction", "known_error": "Only two deep acceptors' levels were checked, which were 0.06 and 0.13 eV deeper than measured; it binds localised holes less deeply than our study in r²SCAN, by up to 2 eV in the widest gaps."}, "notes": ["Charges from +1 to −1 were calculated, in a supercell of 48 atoms whose images lie 10.2 Å apart. There, at one mean-value k-point, away from Γ, VASP relaxed eleven defect structures with PBEsol, and then, with r²SCAN, the best at each charge that the defect held. A relaxation stops, often at its first step in the second functional, once it is predicted to gain under 4 meV more in the first or 8 meV in the second, and that gain is counted. One that runs out of steps may have up to 50 meV left. The size correction (after Kumagai and Oba) uses a static permittivity of 7.9 to 8.0 by axis. Of two sites it is on the one that is lowest at a charge of −1, by 0.06 eV in PBEsol. Its other charges were started only there, and on another site its levels may differ.", "This Li has no valence electron left to give once the defect's charge is −1, so at +1 the further holes are on the host's atoms. Only the nearest neighbours are listed, so longer bonds may be left out.", "The remaining notes are on the crystal's structure and ground state.", "The gap in r²SCAN is typically 20 to 30% too narrow, by our tests."], "caution": "Some of these results are doubtful; see the notes after them.", "structure": {"cell": {"a": 5.459, "c": 10.907}, "sites": [["Mg", "2a", 0, 0, 0], ["Zn", "2b", 0, 0, 0.5], ["Zn", "4d", 0, 0.5, 0.25], ["S", "8i", 0.2423, 0.2423, 0.3718]], "relaxed_in": "r²SCAN", "starting_structure": "a calculated one from the Alexandria database"}, "values": {"host_band_gap_eV": 3.62, "stable_charges": null, "transition_levels": [{"charges": "+1/-1", "above_valence_band_eV": null, "below_conduction_band_eV": null}]}, "ground_state": {"method": "r²SCAN", "program": "our DFT code", "energy_above_hull_meV_per_atom": 17, "magnetic_order": "none"}, "notes_on_the_results": {"notes": ["VASP then ran HSE06 on three of the defect's structures and on the perfect cell, with the atoms held. Those are the states that were stable in r²SCAN or might become so, and the hybrid hasn't tested any other charge. The valence-band top is the perfect cell's highest level, moved by r²SCAN's step from its k-point to the true top, and the gap of 3.6 eV is HSE06's by our DFT code.", "As the Fermi level rises through the gap, the defect's charge seems to go from +1 to −1. (+1/−1) isn't settled: at a charge of 0, the study in r²SCAN, with self-interaction taken out, traps its hole, and the hybrid binds it less than that study does, and by under 0.6 eV if at all, on a structure from that study. Whatever that state's energy, the charges +1 and −1 cross 0.34 eV above the valence-band top and 3.28 eV below the conduction-band bottom, so the acceptor level is at least that deep. The charge of +1 may not be stable at all, since the state at a charge of 0 may lie lower.", "Counting from the valence-band top, the study from r²SCAN's energies, in the same gap, has (0/−1) at 0.58 eV. That study's energy at a charge of 0 isn't plain r²SCAN's, whose self-interaction tends to spread a carrier. The trapped hole's energy is taken from its orbital, as calculated in the same structure without that carrier.", "At a charge of −1, it has 4 S at 2.39 Å, where Zn had 4 S at 2.34 Å. At a charge of +1, it has 4 S at 2.28 to 2.43 Å, where Zn had 4 S at 2.34 Å, and lies 0.5 Å off the site, and one S atom has moved 1.0 Å off its site, and two S have formed a bond of 2.13 Å.", "With self-interaction taken out, the study in r²SCAN traps a hole 0.58 eV from the valence-band top, at a charge of 0. Methods can differ by half an eV or more on such a carrier, even on one structure.", "These further numbers aren't settled. A state at a charge of 0 isn't counted, since a carrier is bound less than in r²SCAN with its self-interaction taken out. If it is counted, then by HSE06's own states, at +1, 0 and −1, the metastable (0/−1) lies 0.24 eV above the valence-band top. The energy of so spread a hole depends on the cell. At its one k-point, the perfect crystal's highest filled level lies 0.10 eV below the valence-band top, and the hole gains up to 0.13 eV by exchange with itself.", "No starting structure put a second hole into the first one's distortion, so a state with two may lie lower than any here, which would deepen its level or add one.", "HSE06 often makes so wide a gap too narrow, by a few tenths of an eV or, in the widest, by over 2 eV, so levels may lie further from one edge or both than is given, and one just inside the true gap may be missed."]}, "run_times": {"this_property": ["Our DFT code, r²SCAN single point (8 atoms, 75 k-points): 7 s on 4 vCPUs (AMD EPYC).", "Our DFT code, HSE06 single point (8 atoms, 75 k-points): 20 s on 16 vCPUs (AMD EPYC).", "Our DFT code, r²SCAN single point with band energies (8 atoms, 147 k-points, bands at 4 k-points): 10 s on 4 vCPUs (AMD EPYC).", "Our DFT code, r²SCAN DFPT Γ-point phonons, permittivity and Born charges with their ground state (8 atoms, 5×5×5 k-mesh, further k-points of its own for the field's response): 21 s on 16 vCPUs (AMD EPYC).", "pydefect, finite-size charge corrections, 18 runs: 2 to 3 s each on 4 vCPUs, summing to 38 s.", "Its runs, timed or not, include those on the perfect crystal, and the semilocal search for the defect's structures."]}}